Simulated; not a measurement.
{"formula": "Zn4As2Se", "space_group": "Cmcm", "property": "band gap", "method": {"name": "HSE06, without phonons or spin–orbit coupling, but for the values that name the coupling", "program": "dft", "known_error": "In our tests on 150 semiconductors to which it gave 1 to 4 eV, HSE06 missed the measured gap by 0.3 eV on average, and was up to about 1 eV too narrow in ionic ones."}, "notes": ["HSE06's band edges were sought on its k-mesh, at points where the ground state's bands lie at or near their edges, and where its own levels pointed to a narrower gap. So a place that symmetry doesn't fix is usually taken from those bands, and is only rough.", "Coordinates of k are in the reciprocal axes of the conventional cell."], "structure": {"cell": {"a": 6.636, "b": 11.193, "c": 7.981}, "sites": [["Zn", "8f", 0, 0.2187, 0.0043], ["Zn", "8g", 0.2437, 0.9915, 0.25], ["As", "4a", 0, 0, 0], ["As", "4c", 0, 0.336, 0.25], ["Se", "4c", 0, 0.6641, 0.25]], "relaxed_in": "r²SCAN", "starting_structure": "a calculated one from the Alexandria database"}, "values": {"band_gap_eV": 1.12, "gap_type": "indirect, but nearly direct", "valence_top_at": "Γ", "conduction_bottom_at": "near k = (0.27, 1, 0)", "least_direct_gap_eV": 1.15, "least_direct_gap_at": "Γ", "band_gap_with_spin_orbit_eV": 1.09}, "ground_state": {"method": "r²SCAN", "program": "dft", "energy_above_hull_meV_per_atom": 99, "band_gap_eV": 0.69, "magnetic_order": "none"}, "notes_on_the_results": {"notes": ["The gap with spin–orbit coupling is HSE06's, less the 0.03 eV that the coupling takes from the gap in r²SCAN on this structure."]}, "run_times": {"this_property": ["HSE06 single point with band energies (14 atoms, 48 k-points, bands at 3 k-points): 26 s on 16 vCPUs (AMD EPYC).", "r²SCAN+SOC single point with band energies (14 atoms, 48 k-points, with a search for the band edges over many further k-points): 20 s on 16 vCPUs (AMD EPYC).", "Together these used 12 vCPU-minutes.", "Of these, the runs added for a study of the band edges with spin–orbit coupling (methods run: r²SCAN+SOC) used 5.3 vCPU-minutes.", "A calculation may also rest on runs that weren't added for it."]}}